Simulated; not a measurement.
{"formula": "C3H12Li2N6O7S", "space_group": "C2/c", "property": "electric field gradients and quadrupole couplings", "method": {"name": "r²SCAN+rVV10", "program": "dft", "known_error": "In our tests on 74 crystals, 83 quadrupole couplings of various elements lay typically 10% from the measured ones, and within 25% four times in five, though small ones can be far off."}, "notes": ["The gradients are for atoms at rest. Vzz is the tensor's principal value of largest size. A coupling is the size of eQVzz/h, for the isotope's tabulated quadrupole moment Q (Stone, IAEA, INDC(NDS)-0833, 2021). A site's number counts its element's sites in the structure's order.", "Our tests had no ²H, and no ¹⁴N in a molecule. Where water or a CH₃, NH₃ or NH₄ group turns, a measured coupling is an average, and can be far smaller.", "The remaining notes are on the crystal's structure and ground state.", "The gap in r²SCAN+rVV10 is typically 20 to 30% too narrow, by our tests."], "caution": "Some of these results are doubtful; see the notes after them.", "values": {"sites": {"Li": {"Vzz_1e21_V_per_m2": 0.029, "asymmetry": 0.51, "isotope": "7Li", "quadrupole_coupling_size_MHz": 0.028, "highest_NQR_line_MHz": 0.015}, "C1": {"Vzz_1e21_V_per_m2": 3.18, "asymmetry": 0.01}, "C2": {"Vzz_1e21_V_per_m2": 2.97, "asymmetry": 0.05}, "O1": {"Vzz_1e21_V_per_m2": -12.2, "asymmetry": 0.99, "isotope": "17O", "quadrupole_coupling_size_MHz": 7.55, "highest_NQR_line_MHz": 2.0}, "O2": {"Vzz_1e21_V_per_m2": 13.3, "asymmetry": 0.08, "isotope": "17O", "quadrupole_coupling_size_MHz": 8.21, "highest_NQR_line_MHz": 2.46}, "O3": {"Vzz_1e21_V_per_m2": 13.4, "asymmetry": 0.08, "isotope": "17O", "quadrupole_coupling_size_MHz": 8.29, "highest_NQR_line_MHz": 2.48}, "O4": {"Vzz_1e21_V_per_m2": 12.5, "asymmetry": 0.9, "isotope": "17O", "quadrupole_coupling_size_MHz": 7.72, "highest_NQR_line_MHz": 2.07}, "N1": {"Vzz_1e21_V_per_m2": -7.4, "asymmetry": 0.34, "Vzz_axis": "at 80° to the line to its nearest atom, an H", "isotope": "14N", "quadrupole_coupling_size_MHz": 3.66, "highest_NQR_line_MHz": 3.05}, "N2": {"Vzz_1e21_V_per_m2": -7.83, "asymmetry": 0.3, "Vzz_axis": "at 80° to the line to its nearest atom, an H", "isotope": "14N", "quadrupole_coupling_size_MHz": 3.87, "highest_NQR_line_MHz": 3.19}, "N3": {"Vzz_1e21_V_per_m2": -8.31, "asymmetry": 0.27, "Vzz_axis": "at 88° to the line to its nearest atom, an H", "isotope": "14N", "quadrupole_coupling_size_MHz": 4.11, "highest_NQR_line_MHz": 3.36}, "H1": {"Vzz_1e21_V_per_m2": 3.22, "asymmetry": 0.17, "isotope": "2H", "quadrupole_coupling_size_MHz": 0.222, "highest_NQR_line_MHz": 0.176}, "H2": {"Vzz_1e21_V_per_m2": 3.44, "asymmetry": 0.15, "isotope": "2H", "quadrupole_coupling_size_MHz": 0.237, "highest_NQR_line_MHz": 0.187}, "H3": {"Vzz_1e21_V_per_m2": 3.45, "asymmetry": 0.17, "isotope": "2H", "quadrupole_coupling_size_MHz": 0.238, "highest_NQR_line_MHz": 0.189}, "H4": {"Vzz_1e21_V_per_m2": 3.32, "asymmetry": 0.19, "isotope": "2H", "quadrupole_coupling_size_MHz": 0.229, "highest_NQR_line_MHz": 0.183}, "H5": {"Vzz_1e21_V_per_m2": 3.59, "asymmetry": 0.18, "isotope": "2H", "quadrupole_coupling_size_MHz": 0.248, "highest_NQR_line_MHz": 0.197}, "H6": {"Vzz_1e21_V_per_m2": 3.3, "asymmetry": 0.2, "isotope": "2H", "quadrupole_coupling_size_MHz": 0.228, "highest_NQR_line_MHz": 0.182}, "S": {"Vzz_1e21_V_per_m2": -0.154, "asymmetry": 0.93, "isotope": "33S", "quadrupole_coupling_size_MHz": 0.259, "highest_NQR_line_MHz": 0.147}}}, "structure": {"cell": {"a": 17.01, "b": 9.178, "c": 7.678, "beta": 112.79}, "sites": [["Li", "8f", 0.0707, 0.1923, 0.1695], ["C", "4e", 0, 0.4586, 0.25], ["C", "8f", 0.2455, 0.3312, 0.2362], ["O", "4e", 0, 0.3219, 0.25], ["O", "8f", 0.0042, 0.1755, 0.9093], ["O", "8f", 0.0771, 0.0121, 0.3059], ["O", "8f", 0.176, 0.2907, 0.243], ["N", "8f", 0.0639, 0.4646, 0.7306], ["N", "8f", 0.1796, 0.209, 0.6285], ["N", "8f", 0.247, 0.4159, 0.0949], ["H", "8f", 0.0522, 0.3593, 0.6865], ["H", "8f", 0.1043, 0.4753, 0.1912], ["H", "8f", 0.1248, 0.1588, 0.617], ["H", "8f", 0.1816, 0.2478, 0.5066], ["H", "8f", 0.1915, 0.433, 0.9839], ["H", "8f", 0.1967, 0.0496, 0.9073], ["S", "4e", 0, 0.9194, 0.25]], "relaxed_in": "r²SCAN+rVV10", "starting_structure": "a calculated one from the Materials Project"}, "ground_state": {"method": "r²SCAN+rVV10", "program": "dft", "energy_above_hull_meV_per_atom": 2, "magnetic_order": "none"}, "notes_on_the_results": {"notes": ["By Löwdin's projections, N1's p orbital along the axis of Vzz holds 1.68 electrons, and the two across it 1.29 each on average; N2's p orbital along the axis of Vzz holds 1.69 electrons, and the two across it 1.28 each on average; N3's p orbital along the axis of Vzz holds 1.70 electrons, and the two across it 1.29 each on average. These counts move charge from anions to cations, so they compare only between sites with like neighbours, and to about 0.03 electron. In our tests such counts followed large changes of a gradient, but not always those of about 10%.", "Where the asymmetry is near 1, Vzz's sign and axis say little."]}, "run_times": {"this_property": ["r²SCAN+rVV10 single point with electric field gradients (62 atoms, 75 k-points): 16 s on 16 vCPUs (AMD EPYC).", "r²SCAN+rVV10 single point (62 atoms, 75 k-points): 27 s on 16 vCPUs (AMD EPYC).", "Together these used 11 vCPU-minutes."]}}